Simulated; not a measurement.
{"formula": "YbHfP2", "space_group": "R-3m", "property": "electric field gradients and quadrupole couplings", "method": {"name": "r²SCAN", "program": "dft", "known_error": "In our tests on 74 crystals, 83 quadrupole couplings of various elements lay typically 10% from the measured ones, and within 25% four times in five, though small ones can be far off."}, "notes": ["The gradients are for atoms at rest. Vzz is the tensor's principal value of largest size. A coupling is the size of eQVzz/h, for the isotope's tabulated quadrupole moment Q (Stone, IAEA, INDC(NDS)-0833, 2021).", "Spin–orbit coupling is left out, which can move the gradients at and beside Yb and Hf. In our tests it moved some heavy elements' by next to nothing, and Bi's in Bi₂Se₃ by over half.", "The remaining notes are on the crystal's structure and ground state.", "r²SCAN binds trivalent Yb too weakly, by about 0.6 eV for each Yb atom beyond its usual error, and divalent YbCl₂ by 0.4, in our tests against measurement. It also puts Yb's filled 4f levels too high, which narrows the gap of a compound of divalent Yb or closes it."], "caution": "Some of these results are doubtful; see the notes after them.", "values": {"sites": {"Yb": {"Vzz_1e21_V_per_m2": null}, "Hf": {"Vzz_1e21_V_per_m2": -4.33, "asymmetry": 0.0, "Vzz_axis": "along c", "isotope": "177Hf", "quadrupole_coupling_size_MHz": 353, "highest_NQR_line_MHz": 75.6}, "P": {"Vzz_1e21_V_per_m2": -0.31, "asymmetry": 0.0}}}, "structure": {"cell": {"a": 3.799, "c": 19.006}, "sites": [["Yb", "3a", 0, 0, 0], ["Hf", "3b", 0, 0, 0.5], ["P", "6c", 0, 0, 0.2443]], "relaxed_in": "r²SCAN", "starting_structure": "a guess, made by putting other elements into another crystal's structure, and relaxing or resizing it with learned potentials"}, "ground_state": {"method": "r²SCAN", "program": "dft", "energy_above_hull_meV_per_atom": 0, "magnetic_order": "none"}, "notes_on_the_results": {"notes": ["In 10²¹ V/m², Vzz comes out as +2.09 (asymmetry 0.00) at Yb. That isn't given as a value, since the f shell may be partly filled, and this calculation can't be relied on for which of its orbitals are filled.", "At P, a coarser mesh of k-points may change the gradient by up to a quarter, or by 0.04 × 10²¹ V/m² where it is small.", "The remaining notes are on the crystal's structure and ground state.", "Spin–orbit coupling takes the ground state's density of states at the Fermi level from 0.39 to 0.90 per eV per atom. So large a change may come from a sharp peak, and is then unreliable."]}, "run_times": {"this_property": ["r²SCAN single point with electric field gradients (4 atoms, 13,500 k-points): 35 s on 16 vCPUs (Intel Xeon).", "r²SCAN single point with electric field gradients (4 atoms, 5,324 k-points): 40 s on 4 vCPUs (Intel Xeon).", "Together these used 12 vCPU-minutes."]}}